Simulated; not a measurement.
{"formula": "Al2SeSBr2", "space_group": "Cm", "property": "relaxed structure and formation energy", "method": {"name": "r²SCAN+rVV10", "program": "dft", "known_error": "On crystals of molecules or chains in our tests, it missed measured formation enthalpies by 0.07 eV per atom and volumes by 3% on average. Its competing phases and elements may have used any of our builds. Put on one zero, their energies agreed within 0.13 meV per atom in nine of ten, but about one magnetic run in fifty ended in another state."}, "notes": ["A learned potential took the relaxation's first steps, and DFT finished it. No distortion of lower symmetry was looked for, except any that an order of spins or orbitals brings, so the crystal may be unstable against one.", "The hull is built from a list of measured and predicted phases of these elements, in the same method. Most of those were relaxed by a learned potential and then loosely by DFT, which in a few left the potential's cell as it was.", "A label such as Al1 counts that element's sites, in the structure's order.", "Our list of phases has no other structure of this formula, so none was compared.", "The gap in r²SCAN+rVV10 is typically 20 to 30% too narrow, by our tests."], "values": {"formation_energy_eV_per_atom": -1.179, "energy_above_hull_meV_per_atom": 17, "cohesive_energy_eV_per_atom": 3.88, "band_gap_eV": 3.58, "gap_is_direct": true, "least_direct_gap_eV": 3.58, "density_g_per_cm3": 3.32, "volume_Å3_per_atom": 27.05, "magnetic_order": "none", "dimensions_of_bonding": 1, "is_polar": true, "nearest_neighbours_Å": {"Al–Br": 2.25, "Al–S": 2.31, "Al–Se": 2.41}, "neighbours": {"Al1": "1 Br at 2.25 Å, 1 S at 2.33 Å and 2 Se at 2.41 Å [AlBrSSe₂ tetrahedron, angles 99 to 118°]", "Al2": "1 Br at 2.25 Å, 2 S at 2.31 Å and 1 Se at 2.45 Å [AlBrS₂Se tetrahedron, angles 98 to 117°]", "Se": "3 Al (2 at 2.41 and 1 at 2.45 Å)", "S": "3 Al (2 at 2.31 and 1 at 2.33 Å)", "Br1": "1 Al at 2.25 Å", "Br2": "1 Al at 2.25 Å"}, "shortest_distances_of_other_pairs_Å": {"Al–Al": 3.1}, "lowest_mixture_of_other_formulas": [{"formula": "AlSBr", "space_group": "Pca2_1", "share_of_atoms": 0.5, "formation_energy_eV_per_atom": -1.262, "structure_is_from": "Alexandria"}, {"formula": "AlSeBr", "space_group": "Pnma", "share_of_atoms": 0.5, "formation_energy_eV_per_atom": -1.13, "structure_is_from": "our own calculations"}], "energy_above_that_mixture_meV_per_atom": 17}, "structure": {"cell": {"a": 14.276, "b": 3.752, "c": 6.77, "beta": 116.49}, "sites": [["Al", "2a", 0, 0, 0], ["Al", "2a", 0.3518, 0, 0.0945], ["Se", "2a", 0.5429, 0, 0.2484], ["S", "2a", 0.8193, 0, 0.8733], ["Br", "2a", 0.0603, 0, 0.7437], ["Br", "2a", 0.2901, 0, 0.3484]], "relaxed_in": "r²SCAN+rVV10", "before_relaxation": {"source": "a calculated one from the Open Quantum Materials Database", "space_group": "Cm", "cell": {"a": 14.9, "b": 3.786, "c": 7.177, "beta": 112.62}, "sites": [["Al", "2a", 0, 0, 0], ["Al", "2a", 0.3549, 0, 0.09], ["Se", "2a", 0.5347, 0, 0.2314], ["S", "2a", 0.8301, 0, 0.8856], ["Br", "2a", 0.0627, 0, 0.7576], ["Br", "2a", 0.2851, 0, 0.3202]]}}, "notes_on_the_results": {"notes": ["Through its 2 Se, 1 S and 1 Br, Al1 shares edges with 2 Al, and corners with 2 Al (Al–Se–Al 102°). Through its 1 Se, 2 S and 1 Br, Al2 shares edges with 2 Al, and corners with 2 Al (Al–S–Al 108°).", "The strongest bonds, judged by their lengths, form chains, and the shortest contact between those is Al–Br at 3.74 Å.", "The formation energy is relative to fcc Al, trigonal Se, orthorhombic S₈ and solid Br₂.", "No moments survive from a start with parallel spins.", "The band gap is direct, at Γ."]}, "run_times": {"relaxation_and_ground_state": ["The learned potential PET-MAD, first guess at the structure, which DFT may not use (6 atoms): 18 s on 4 vCPUs (AMD EPYC).", "r²SCAN+rVV10 single point (6 atoms, 60 k-points, spin-polarised): 13 s on 4 vCPUs (Intel Xeon).", "r²SCAN+rVV10 relaxation (6 atoms, 60 k-points, 9 steps): 27 s on 4 vCPUs (Intel Xeon).", "r²SCAN+rVV10 relaxation (6 atoms, 240 k-points, 2 steps): 12 s on 16 vCPUs (Intel Xeon).", "r²SCAN+rVV10 single point with band energies, 3 runs (6 atoms, 60 k-points): from 7 s (bands at 11 k-points) to 29 s (bands at 112 k-points) on 4 vCPUs (Intel Xeon), summing to 44 s.", "Together these used 10 vCPU-minutes."]}}